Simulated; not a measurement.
{"material": "amorphous SiO₂/largely crystalline HfO₂ with an oxide layer of 75% Zr and 25% Pb", "family": "dipole layers between amorphous silica and largely crystalline hafnia", "design": {"dopant": "Zr", "codopant": "Pb", "share": 25}, "added_cations_1e14_per_cm2": {"Pb": 1.81, "Zr": 5.44}, "method": "Learned potentials made this structure. NEP89 quenched the two films, and PET-MAD relaxed them, and then, with every mass set to 25 u, melted the middle of the stack at 5000 K, held it at 3200 K for 4.5 ps, cooled it to 1400 K in 9 ps and then to 100 K, and relaxed it. r²SCAN at 500 eV (PAW, Γ point, dipole correction) then relaxed it for up to 12 steps, towards 0.12 eV/Å. Atoms tagged 0 stayed where the potentials put them, and those tagged 2 moved as one body. The undoped stacks' and crystalline oxides' values were calculated beforehand in the DFT code, with the same PAW files. A threshold shift is the vacuum step of a blank, which is the same stack with a layer of HfO₂, less this stack's.", "check_against_measurements": "This method missed its check: for six elements, differences between mean shifts were 0.32 V off, where 0.25 was allowed and predicting no change gives 0.44. That supports a large change's direction, and not its size. The other quantities are unchecked. No measured shift was compared for Pb. No measured shift was compared for Zr.", "limits": "There is no silicon channel, gate metal or fixed charge, and the layer was put at the interface by hand. The potentials have no explicit long-range electrostatics. PET-MAD's energies favour large dipoles more than r²SCAN's do, so it probably exaggerates differences between layers. The slab's free faces can set its gap. The melt's height is fixed by an assumed volume for each oxide, which the added thickness mostly repeats.", "note": "This is one small glass. Its step scatters from glass to glass by 0.6 to 1.2 V, depending on the layer, so only the mean of many is a prediction. A state's shares are as the DFT code divides it among the atoms, and another division would give other shares.", "zero_of_the_shifts": "The blank only adds HfO₂ to HfO₂, which should shift nothing, yet its vacuum step lies 0.26 ± 0.05 V from that of the stack with no layer, for an unknown cause. So the zero of these shifts is unsure by about that much, and those from the blank were mostly more negative than the measured ones. This layer's mean shift is negative from the blank and positive from the stack with no layer, so the calculation doesn't show which way it moves a threshold.", "threshold_shift_of_all_cells_V": {"mean": -0.246, "standard_error": 0.059, "cells": 128, "mean_from_the_stack_with_no_layer": 0.019}, "r2SCAN": {"vacuum_step_hafnia_less_silica_eV": -0.581, "slab_gap_eV": 3.98, "highest_filled_state_shares": {"O": 0.95, "Si": 0.0, "Hf": 0.04, "Zr": 0.0, "Pb": 0.01}, "lowest_empty_state_shares": {"O": 0.35, "Si": 0.02, "Hf": 0.02, "Zr": 0.37, "Pb": 0.25}, "threshold_shift_V": -0.881, "largest_force_left_eV_per_angstrom": 0.138, "dopants": {"Pb": {"effective_coordination_number": 3.96, "oxygen_bond_angstrom": 2.414, "share_of_its_oxygens_on_Si": 0.3, "share_of_its_oxygens_on_Hf": 0.7}, "Zr": {"effective_coordination_number": 5.11, "oxygen_bond_angstrom": 2.082, "share_of_its_oxygens_on_Si": 0.33, "share_of_its_oxygens_on_Hf": 0.67}}, "Si_O_Si_bridges": 42, "oxygens_on_one_Si": 12, "O_O_bonds": 0}, "structure_from_the_learned_potentials": {"cell_angstrom": [10.5, 10.5, 29.0], "elements": "O Si O O O O O O O O O O O Si Si Si O O Si Si O O O O Si Si O Si Si O Si O Si O O O O Si O Si Si O O O Si O O O O O Si O O O O O O O Si O Si O Si O O Si Si Si Si O O O Hf O O Hf Hf O O O O O O O O O O O O Hf O O O Hf O Hf O O O O O O Hf O Hf O O Hf Hf Hf O O Hf O O O Hf Hf O O O O Hf O Hf Hf O Hf O Hf O Hf O O Hf Hf O O O Hf O O O Hf Zr Zr Zr Zr O O O O O Pb Pb O O O Zr Zr O O O O O O", "tags": "0110011100010000110011011111000110010011100000101001011000011110001100111112112222211121222111121121222111221121222211221121212211222112221112121111111111111111111111", "positions_angstrom": [[9.02, 7.674, 5.926], [5.726, 9.069, 13.901], [2.51, 9.073, 12.46], [6.569, 7.898, 8.536], [5.704, 0.952, 7.578], [9.468, 10.138, 15.444], [7.038, 4.613, 14.682], [2.74, 1.848, 9.299], [7.184, 9.766, 5.989], [5.627, 4.313, 5.36], [6.888, 3.154, 7.245], [1.351, 3.301, 10.877], [9.786, 10.264, 5.886], [10.114, 6.482, 6.264], [3.222, 9.884, 6.207], [6.782, 3.162, 5.617], [6.886, 9.703, 14.841], [0.975, 5.972, 10.561], [4.653, 4.762, 6.626], [9.652, 3.538, 5.901], [5.951, 6.332, 10.397], [3.069, 7.395, 10.55], [3.261, 10.345, 7.759], [5.917, 2.783, 9.604], [6.019, 3.648, 13.82], [2.328, 6.257, 9.652], [1.889, 9.812, 10.006], [2.691, 10.012, 13.829], [9.175, 4.836, 8.523], [6.327, 1.685, 5.126], [5.993, 0.391, 6.054], [6.954, 10.106, 9.896], [2.978, 8.97, 10.912], [0.166, 2.249, 5.76], [3.303, 5.57, 6.202], [9.194, 2.402, 14.104], [5.41, 5.811, 7.592], [2.508, 6.942, 6.619], [4.375, 9.68, 10.535], [5.501, 2.7, 11.162], [7.701, 8.825, 9.207], [2.224, 7.022, 8.211], [3.272, 8.268, 6.126], [9.987, 6.098, 7.856], [8.67, 9.215, 6.417], [1.891, 0.118, 5.585], [8.336, 8.004, 10.48], [4.352, 3.371, 7.463], [5.716, 1.169, 11.618], [10.084, 5.055, 5.454], [0.534, 0.724, 6.289], [9.639, 4.319, 9.976], [1.067, 7.062, 5.907], [7.828, 1.801, 16.753], [6.35, 3.585, 12.202], [8.748, 9.251, 8.039], [8.274, 3.358, 5.045], [9.363, 3.619, 7.484], [5.638, 2.512, 8.051], [3.946, 3.115, 11.237], [5.813, 10.194, 11.032], [2.334, 5.755, 14.714], [0.311, 4.522, 11.059], [4.597, 10.316, 5.486], [0.81, 0.624, 7.918], [6.348, 6.304, 8.792], [2.769, 3.241, 10.146], [3.367, 4.511, 14.879], [2.168, 0.381, 8.808], [7.698, 5.417, 8.787], [6.205, 9.216, 12.279], [2.953, 4.75, 9.45], [0.866, 6.007, 16.0], [0.291, 5.987, 19.79], [8.171, 5.641, 12.469], [1.958, 0.762, 23.522], [2.003, 9.882, 19.776], [9.542, 6.335, 14.861], [3.707, 7.16, 23.954], [3.707, 9.968, 23.895], [7.206, 9.969, 23.902], [7.209, 1.911, 23.953], [3.708, 4.718, 23.9], [7.209, 8.917, 20.271], [7.226, 3.698, 20.318], [1.995, 6.058, 17.671], [8.948, 4.765, 21.946], [2.196, 8.902, 17.985], [8.956, 7.486, 22.139], [8.957, 0.764, 23.525], [5.456, 10.013, 21.941], [6.529, 0.816, 19.189], [2.61, 3.116, 14.788], [5.198, 10.087, 19.85], [0.172, 9.012, 20.34], [1.958, 6.012, 23.527], [4.333, 9.89, 14.039], [5.564, 6.188, 18.007], [8.946, 10.013, 21.94], [9.105, 3.803, 18.222], [7.205, 4.72, 23.908], [5.456, 4.764, 21.945], [5.459, 0.763, 23.526], [0.054, 7.92, 16.332], [5.348, 4.818, 19.758], [3.547, 0.684, 19.437], [3.707, 1.908, 23.952], [0.208, 3.349, 22.427], [0.736, 9.795, 16.655], [9.134, 4.997, 19.897], [1.955, 4.76, 21.944], [7.589, 6.223, 19.59], [3.709, 8.598, 22.424], [1.958, 2.234, 22.135], [5.458, 7.485, 22.141], [1.955, 10.009, 21.939], [9.052, 4.613, 14.032], [3.608, 7.398, 18.084], [0.205, 9.968, 23.892], [0.208, 7.16, 23.952], [0.625, 0.348, 18.552], [9.05, 1.434, 19.412], [0.208, 8.597, 22.422], [5.307, 8.766, 18.34], [7.208, 3.354, 22.429], [8.993, 9.973, 19.753], [7.209, 7.162, 23.955], [3.708, 3.349, 22.426], [0.274, 3.429, 20.266], [7.074, 7.746, 18.434], [0.209, 1.909, 23.951], [8.956, 6.015, 23.53], [5.46, 2.236, 22.14], [3.601, 8.698, 20.306], [8.733, 8.224, 15.272], [5.459, 6.014, 23.53], [8.958, 2.237, 22.138], [0.206, 4.719, 23.898], [5.866, 7.42, 13.895], [1.985, 4.879, 19.676], [3.747, 3.678, 20.322], [1.958, 7.483, 22.137], [7.328, 7.265, 16.398], [7.207, 8.603, 22.426], [7.864, 1.112, 15.023], [7.371, 2.475, 18.607], [0.129, 2.403, 18.384], [7.022, 7.036, 12.005], [4.189, 7.41, 16.157], [10.491, 4.47, 12.614], [1.9, 3.379, 18.255], [0.723, 1.473, 16.353], [2.014, 9.467, 15.182], [3.796, 2.32, 17.448], [10.2, 8.198, 11.804], [1.891, 0.885, 13.53], [4.632, 4.558, 13.816], [8.642, 8.998, 18.06], [0.806, 2.301, 14.595], [5.602, 6.152, 15.902], [6.17, 2.156, 14.394], [0.124, 4.166, 15.482], [3.665, 6.088, 19.679], [8.589, 8.23, 13.24], [5.588, 3.439, 18.316], [4.234, 4.577, 16.255]]}, "structure_after_r2SCAN": {"cell_angstrom": [10.5, 10.5, 29.0], "elements": "O Si O O O O O O O O O O O Si Si Si O O Si Si O O O O Si Si O Si Si O Si O Si O O O O Si O Si Si O O O Si O O O O O Si O O O O O O O Si O Si O Si O O Si Si Si Si O O O Hf O O Hf Hf O O O O O O O O O O O O Hf O O O Hf O Hf O O O O O O Hf O Hf O O Hf Hf Hf O O Hf O O O Hf Hf O O O O Hf O Hf Hf O Hf O Hf O Hf O O Hf Hf O O O Hf O O O Hf Zr Zr Zr Zr O O O O O Pb Pb O O O Zr Zr O O O O O O", "tags": "0110011100010000110011011111000110010011100000101001011000011110001100111112112222211121222111121121222111221121222211221121212211222112221112121111111111111111111111", "positions_angstrom": [[9.02, 7.674, 5.926], [5.645, 9.238, 13.786], [2.464, 9.091, 12.362], [6.569, 7.898, 8.536], [5.704, 0.952, 7.578], [9.397, 10.309, 15.129], [7.015, 4.93, 14.388], [2.804, 1.822, 9.283], [7.184, 9.766, 5.989], [5.627, 4.313, 5.36], [6.888, 3.154, 7.245], [1.352, 3.233, 10.776], [9.786, 10.264, 5.886], [10.114, 6.482, 6.264], [3.222, 9.884, 6.207], [6.782, 3.162, 5.617], [6.766, 9.909, 14.742], [1.014, 5.892, 10.515], [4.653, 4.762, 6.626], [9.652, 3.538, 5.901], [5.935, 6.334, 10.391], [3.091, 7.384, 10.523], [3.261, 10.345, 7.759], [5.923, 2.81, 9.585], [5.986, 3.852, 13.703], [2.362, 6.234, 9.637], [1.838, 9.777, 9.94], [2.634, 10.143, 13.624], [9.175, 4.836, 8.523], [6.327, 1.685, 5.126], [5.993, 0.391, 6.054], [6.906, 10.152, 9.802], [2.947, 8.969, 10.835], [0.166, 2.249, 5.76], [3.303, 5.57, 6.202], [9.113, 2.566, 13.875], [5.41, 5.811, 7.592], [2.508, 6.942, 6.619], [4.316, 9.744, 10.444], [5.509, 2.73, 11.137], [7.69, 8.845, 9.209], [2.224, 7.022, 8.211], [3.272, 8.268, 6.126], [9.987, 6.098, 7.856], [8.67, 9.215, 6.417], [1.891, 0.118, 5.585], [8.269, 8.058, 10.507], [4.352, 3.371, 7.463], [5.721, 1.199, 11.582], [10.084, 5.055, 5.454], [0.534, 0.724, 6.289], [9.63, 4.289, 9.966], [1.067, 7.062, 5.907], [8.286, 2.081, 16.558], [6.395, 3.648, 12.115], [8.748, 9.251, 8.039], [8.274, 3.358, 5.045], [9.363, 3.619, 7.484], [5.638, 2.512, 8.051], [3.952, 3.122, 11.232], [5.766, 10.243, 10.931], [2.224, 5.978, 14.373], [0.34, 4.462, 11.006], [4.597, 10.316, 5.486], [0.81, 0.624, 7.918], [6.348, 6.304, 8.792], [2.803, 3.225, 10.111], [3.272, 4.745, 14.544], [2.168, 0.381, 8.808], [7.698, 5.417, 8.787], [6.13, 9.253, 12.165], [3.0, 4.734, 9.422], [0.828, 6.223, 15.76], [0.114, 6.318, 19.416], [8.474, 5.88, 12.201], [1.793, 1.056, 23.144], [1.822, 10.237, 19.441], [9.6, 6.577, 14.538], [3.542, 7.455, 23.576], [3.542, 10.262, 23.517], [7.04, 10.264, 23.524], [7.044, 2.205, 23.575], [3.542, 5.012, 23.522], [7.049, 9.356, 19.874], [7.04, 3.941, 19.949], [1.918, 6.338, 17.426], [8.782, 5.059, 21.568], [2.049, 9.238, 17.692], [8.791, 7.78, 21.761], [8.791, 1.058, 23.147], [5.291, 10.307, 21.563], [6.071, 1.223, 18.433], [2.527, 3.354, 14.4], [5.05, 10.441, 19.471], [0.031, 9.276, 19.976], [1.792, 6.307, 23.149], [4.269, 10.088, 13.847], [5.344, 6.557, 17.816], [8.781, 10.308, 21.563], [8.878, 4.212, 17.855], [7.04, 5.015, 23.53], [5.291, 5.059, 21.568], [5.293, 1.057, 23.148], [-0.026, 8.11, 16.159], [5.194, 5.142, 19.419], [3.345, 1.03, 19.188], [3.542, 2.203, 23.574], [0.043, 3.643, 22.049], [0.628, 10.033, 16.373], [8.978, 5.315, 19.547], [1.79, 5.054, 21.566], [7.383, 6.548, 19.362], [3.544, 8.893, 22.046], [1.793, 2.528, 21.757], [5.292, 7.78, 21.763], [1.79, 10.303, 21.561], [9.038, 4.772, 13.891], [3.463, 7.732, 17.93], [0.04, 10.262, 23.514], [0.043, 7.455, 23.574], [0.336, 0.635, 18.24], [8.775, 1.745, 19.109], [0.043, 8.892, 22.045], [5.161, 9.095, 18.007], [7.042, 3.648, 22.052], [8.915, 10.291, 19.36], [7.044, 7.456, 23.577], [3.543, 3.644, 22.048], [0.045, 3.751, 19.886], [6.906, 8.055, 18.172], [0.044, 2.204, 23.574], [8.791, 6.309, 23.152], [5.294, 2.53, 21.763], [3.442, 9.019, 19.906], [8.636, 8.395, 15.198], [5.293, 6.308, 23.152], [8.792, 2.532, 21.76], [0.041, 5.013, 23.52], [5.712, 7.581, 13.815], [1.764, 5.153, 19.316], [3.604, 3.909, 19.859], [1.792, 7.777, 21.759], [7.224, 7.377, 16.22], [7.042, 8.897, 22.049], [7.879, 1.291, 14.881], [7.189, 2.816, 18.211], [-0.183, 2.702, 17.837], [6.967, 7.101, 11.997], [4.015, 7.708, 15.952], [10.587, 4.359, 12.585], [1.583, 3.67, 17.864], [0.698, 1.668, 15.976], [1.91, 9.624, 14.945], [3.627, 2.633, 17.353], [10.082, 7.768, 12.042], [1.867, 1.019, 13.246], [4.598, 4.742, 13.554], [8.474, 9.283, 17.654], [0.783, 2.481, 14.195], [5.392, 6.436, 15.714], [6.153, 2.441, 14.446], [0.02, 4.359, 15.353], [3.468, 6.371, 19.472], [8.318, 8.347, 13.207], [5.535, 3.915, 17.854], [4.048, 4.866, 15.956]]}, "run_times": ["melt and quench of 2 cells with the learned potential PET-MAD, 64 runs (166 atoms): 2,293 to 5,320 s each on 4 vCPUs (AMD EPYC, Intel Xeon).", "r²SCAN relaxation, 128 runs (166 atoms): 128 to 1,080 s each on 16 vCPUs (AMD EPYC, Intel Xeon).", "HSE06 single point, 4 runs (166 atoms): 468 to 737 s each on 16 vCPUs (AMD EPYC, Intel Xeon)."]}